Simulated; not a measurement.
{"material": "Pnma Co₂Si(100) on Pm-3m CoAl(110)", "family": "joints between two conductors", "design": {"substrate": "CoAl", "film": "Co2Si", "fit": 1}, "method": "One abrupt interface between two stoichiometric slabs in vacuum, at 0 K, with the film strained to the substrate. Indices are on the axes of each space group's standard setting. Each crystal was relaxed beforehand in r²SCAN+rVV10 in VASP. The learned potential PET-MAD ranked its faces and endings, and with D3 chose the arrangement, and but for magnetic metals and some other magnets set the film's thinning and inner displacements and each slab's far face, which DFT holds as they are. r²SCAN+rVV10 in our DFT code (PAW, 480 eV, dipole correction) relaxed up to 6 Å on each side of the interface, and the same atoms of each slab alone, for up to three pairs of endings. The values are those of the pair with the highest work of separation less the cost of its two cuts, which is the potential's less what the bare slabs gain in DFT.", "check_against_measurements": {"summary": "The works were compared with published values for 30 pairs. The 6 pairs of solid elements, whose values rest on estimated surface energies, were 0.27 J/m² off (root mean square), but the 24 of a metal on a carbide, nitride or boride, mostly measured as liquid drops and then raised by 28% (the median by which the solid metals' calculated surface energies exceed their liquids' measured surface tensions), were 1.3 J/m² too high on average, and their differences hardly beat predicting none (1.15 against 1.26 J/m²). The work functions of 41 faces, nearly all of elements, were 0.31 eV off, and 0.11 eV too low on average. Works between other compounds, and the distance, are unchecked. About a fifth of the library was added after this comparison: most of its magnets, ordered alloys and semimetals, every crystal of over 24 atoms, and those with Pr, Nd or a noble gas.", "properties": {"work of separation": {"bar": "missed, with an error in a change of 1.18 J/m², against a bar of 0.45 and 1.44 for predicting no change", "least_change_taken_as_resolved": "1.45 J/m²"}, "contact potential": {"bar": "missed, with an error in a change of 0.41 eV, against a bar of 0.30 and 0.82 for predicting no change", "least_change_taken_as_resolved": "0.45 eV"}}}, "warnings": ["Co₂Si is taken to have no magnetic order, and so has no spin here, whether or not r²SCAN would give it a moment.", "Nothing tests how far the two crystals would react in time, or whether this interface could be grown. Other faces, endings or oxygen contents can give very different values."], "substrate": {"formula": "CoAl", "space_group": "Pm-3m", "lattice_lengths_A": [2.817, 2.817, 2.817], "face": "(110)", "cells_in_the_ending": 1, "outer_planes_before_relaxing": "CoAl, CoAl at 2.0 Å", "on_the_relaxed_bare_face": "each element's outermost atom lies at a depth of 0.0 Å for Al and 0.2 Å for Co", "bare_work_function_eV": 4.99}, "film": {"formula": "Co2Si", "space_group": "Pnma", "lattice_lengths_A": [4.798, 3.659, 6.982], "face": "(100)", "cells_in_the_ending": 1, "outer_planes_before_relaxing": "Co, CoSi at 0.7 Å, CoSi at 1.3 Å, Co at 2.0 Å", "on_the_relaxed_bare_face": "each element's outermost atom lies at a depth of 0.0 Å for Co and 0.6 Å for Si", "note": "The lattice lengths are the unstrained crystal's, and the bare levels the strained film's.", "bare_work_function_eV": 4.4}, "fit": "4 cells of Co₂Si(100) on 9 of CoAl(110), with [001] along [1-1-2], in 101.0 Å² and 228 atoms; the film is strained by +0.0% and −1.2% in the plane and +0.6% along its normal", "values": {"work_of_separation_J_per_m2": 3.97, "shortest_distance_across_A": 2.17, "contact_potential_eV": -0.59}, "standard_errors": {"work_of_separation_J_per_m2": 0.05, "contact_potential_eV": 0.17, "shortest_distance_across_A": 0.02}, "definitions": {"work_of_separation_J_per_m2": "The energy to part the interface into two relaxed slabs, with the film still strained.", "shortest_distance_across_A": "The shortest distance between an atom of the substrate and one of the film.", "contact_potential_eV": "The film's work function less the substrate's, on the bare faces that join.", "standard_errors": "Rough allowances for tied endings, a field in a slab, charge in r²SCAN's bands or a semimetal's gap on the k-mesh. They aren't statistical, and leave out the method's own error."}, "search": ["the learned potential PET-MAD, with D3's dispersion, relaxed 30 placings of 3 pairs of endings, and has a work of separation of 4.28 J/m² for this one", "CoAl ends, before relaxing and in one cell of its face, in CoAl, CoAl at 2.0 Å", "Co₂Si ends, before relaxing and in one cell of its face, in Co, CoSi at 0.7 Å, CoSi at 1.3 Å, Co at 2.0 Å"], "other_endings": ["in the same DFT with Co₂Si ending in Co, Co at 0.4 Å, CoSi at 1.1 Å, CoSi at 1.7 Å, which ranks 0.01 J/m² behind: contact potential −0.93 eV and work of separation 4.07 J/m², with a bare work function of 4.06 eV for Co₂Si and Co–Co nearest across (its joined cell's furthest atom, of Si, moved 0.83 Å)", "in the same DFT with Co₂Si ending in CoSi, CoSi at 0.7 Å, Co at 1.4 Å, Co at 1.8 Å, which ranks 0.49 J/m² behind: contact potential −0.23 eV and work of separation 3.61 J/m², with a bare work function of 4.76 eV for Co₂Si and Si–Co nearest across (its joined cell's furthest atom, of Si, moved 0.35 Å)", "another pair of endings ties with the first, in this ranking or in the potential's alone, so its values could have come first"], "bonding": "shortest distance across 2.17 Å (Co–Co, the film's atom first); contacts within 1.17 times their covalent radii and 0.7 Å of both atoms' shortest: Co–Co 14.9 per nm² at 2.17–2.84 Å, Co–Al 14.9 per nm² at 2.22–2.88 Å, Si–Co 5.9 per nm² at 2.37–2.61 Å, Si–Al 4.0 per nm² at 2.61–2.66 Å", "structure": {"cell_A": [[-5.633, 3.983, 0.0], [-8.45, -11.949, 0.0], [0.0, 0.0, 36.0]], "symbols": "Co Al Co Al Co Al Co Al Co Al Co Al Co Al Co Al Co Al Co Al Co Al Co Al Co Al Co Al Co Al Co Al Co Al Co Al Co Al Co Al Co Al Co Al Co Al Co Al Co Al Co Al Co Al Co Al Co Al Co Al Co Al Co Al Co Al Co Al Co Al Co Al Co Al Co Al Co Al Co Al Co Al Co Al Co Al Co Al Co Al Co Al Co Al Co Al Co Al Co Al Co Al Co Al Co Al Co Al Co Co Si Si Co Co Co Co Si Si Co Co Co Co Si Si Co Co Co Co Si Si Co Co Co Co Si Si Co Co Co Co Si Si Co Co Co Co Si Si Co Co Co Co Si Si Co Co Co Co Si Si Co Co Co Co Si Si Co Co Co Co Si Si Co Co Co Co Si Si Co Co Co Co Si Si Co Co Co Co Si Si Co Co Co Co Si Si Co Co Co Co Si Si Co Co Co Co Si Si Co Co Co Co Si Si Co Co Co Co Si Si Co Co Co Co Si Si Co Co", "substrate_atoms": 108, "positions_from_the_learned_potential_A": [[-11.27, -5.97, 6.73], [-9.86, -7.96, 6.57], [-11.27, -7.97, 8.67], [-9.86, -5.98, 8.62], [-11.27, -5.97, 10.62], [-9.86, -7.97, 10.61], [-11.27, -7.96, 12.6], [-9.86, -5.98, 12.59], [-11.26, -5.97, 14.58], [-9.85, -7.96, 14.61], [-11.34, -7.98, 16.46], [-9.95, -5.98, 16.73], [-8.45, -5.97, 6.73], [-7.04, -7.96, 6.57], [-8.45, -7.97, 8.67], [-7.04, -5.98, 8.62], [-8.45, -5.97, 10.62], [-7.04, -7.97, 10.61], [-8.45, -7.97, 12.61], [-7.04, -5.97, 12.6], [-8.47, -5.97, 14.55], [-7.04, -7.96, 14.58], [-8.4, -7.91, 16.57], [-6.95, -5.94, 16.39], [-8.45, -1.99, 6.73], [-7.04, -3.98, 6.57], [-8.45, -3.98, 8.67], [-7.04, -1.99, 8.62], [-8.45, -1.99, 10.62], [-7.04, -3.98, 10.61], [-8.45, -3.99, 12.59], [-7.05, -1.99, 12.61], [-8.49, -1.99, 14.56], [-7.04, -3.97, 14.58], [-8.48, -3.99, 16.52], [-7.13, -1.99, 16.46], [-5.63, -5.97, 6.73], [-9.86, -3.98, 6.57], [-11.27, -3.98, 8.67], [-9.86, -1.99, 8.62], [-5.63, -5.97, 10.62], [-9.86, -3.98, 10.61], [-11.26, -3.98, 12.6], [-9.85, -1.99, 12.58], [-5.59, -5.97, 14.54], [-9.86, -3.98, 14.59], [-5.6, -7.89, 16.53], [-9.81, -1.98, 16.91], [-5.63, -1.99, 6.73], [-4.22, -3.98, 6.57], [-5.63, -3.98, 8.67], [-4.22, -1.99, 8.62], [-5.63, -1.99, 10.62], [-4.23, -3.98, 10.61], [-5.63, -3.98, 12.6], [-4.22, -1.99, 12.6], [-5.63, -1.99, 14.57], [-4.23, -3.98, 14.59], [-5.6, -3.96, 16.56], [-4.16, -1.93, 16.61], [-5.63, 1.99, 6.73], [-4.22, 0.0, 6.57], [-5.63, -0.0, 8.67], [-4.22, 1.99, 8.62], [-5.63, 1.99, 10.62], [-4.23, -0.0, 10.61], [-5.63, -0.0, 12.61], [-4.22, 1.99, 12.6], [-5.64, 1.97, 14.56], [-4.24, -0.01, 14.6], [-5.7, -0.04, 16.74], [-4.26, 1.99, 16.51], [-2.82, -1.99, 6.73], [-7.04, 0.0, 6.57], [-8.45, -0.0, 8.67], [-7.04, 1.99, 8.62], [-2.82, -1.99, 10.62], [-7.04, -0.0, 10.61], [-2.82, -3.98, 12.6], [-1.41, -2.0, 12.6], [-2.81, -2.0, 14.57], [-7.04, -0.01, 14.6], [-2.88, -3.98, 16.52], [-7.05, 1.93, 16.59], [-11.27, -9.96, 6.73], [-1.41, 0.0, 6.57], [-2.82, -0.0, 8.67], [-9.86, -9.96, 8.62], [-11.27, -9.96, 10.62], [-1.41, -0.0, 10.61], [-2.81, -0.0, 12.6], [-9.86, -9.95, 12.6], [-2.81, 1.98, 14.57], [-1.36, 0.0, 14.58], [-2.73, -0.04, 16.43], [-9.92, -9.97, 16.68], [-8.45, -9.96, 6.73], [-12.67, -7.96, 6.57], [-5.63, 3.98, 8.67], [-12.67, -5.98, 8.62], [-8.45, -9.96, 10.62], [-12.67, -7.97, 10.61], [-14.08, -7.97, 12.6], [-7.04, -9.96, 12.61], [-8.46, -9.94, 14.6], [-12.71, -7.97, 14.58], [-14.07, -7.97, 16.69], [-7.03, -9.9, 16.53], [-9.73, -1.84, 29.43], [-6.06, -4.44, 28.87], [-7.9, -3.13, 28.84], [-6.14, -6.62, 28.5], [-9.93, -3.94, 28.15], [-8.03, -5.28, 27.66], [-4.46, -5.57, 27.21], [-8.16, -2.96, 26.55], [-6.29, -4.27, 26.49], [-10.15, -3.79, 25.91], [-6.38, -6.45, 25.88], [-8.32, -5.08, 25.21], [-4.12, -5.81, 24.82], [-6.06, -4.44, 24.21], [-7.92, -3.13, 24.07], [-6.16, -6.61, 23.59], [-9.93, -3.94, 23.44], [-7.96, -5.29, 22.82], [-4.46, -5.55, 22.4], [-8.14, -2.94, 21.83], [-6.28, -4.26, 21.61], [-10.14, -3.76, 21.16], [-6.37, -6.44, 21.06], [-8.31, -4.98, 20.46], [-9.73, -1.87, 19.91], [-6.05, -4.52, 19.31], [-7.87, -3.26, 18.83], [-6.18, -6.79, 18.74], [-9.94, -4.04, 18.59], [-8.11, -5.62, 18.25], [-11.84, -4.83, 29.43], [-8.17, -7.42, 28.87], [-10.01, -6.12, 28.84], [-8.25, -9.61, 28.5], [-12.05, -6.92, 28.15], [-10.15, -8.27, 27.66], [-6.57, -8.56, 27.21], [-10.27, -5.94, 26.55], [-8.4, -7.26, 26.49], [-12.26, -6.77, 25.91], [-8.5, -9.44, 25.88], [-10.43, -8.07, 25.21], [-6.23, -8.8, 24.82], [-8.17, -7.42, 24.21], [-10.03, -6.11, 24.07], [-8.27, -9.6, 23.59], [-12.05, -6.93, 23.46], [-10.11, -8.31, 22.85], [-6.56, -8.56, 22.46], [-10.25, -5.94, 21.81], [-8.38, -7.27, 21.82], [-12.29, -6.77, 21.19], [-8.5, -9.46, 21.13], [-10.51, -8.08, 20.52], [-6.25, -8.79, 20.08], [-8.18, -7.47, 19.65], [-10.06, -6.12, 19.45], [-8.2, -9.59, 18.83], [-11.99, -6.87, 18.58], [-9.98, -8.23, 18.29], [-13.95, -7.82, 29.43], [-10.28, -10.41, 28.87], [-12.12, -9.11, 28.84], [-1.91, -0.65, 28.5], [-5.71, 2.04, 28.15], [-3.81, 0.69, 27.66], [-8.68, -11.55, 27.21], [-12.38, -8.93, 26.55], [-10.51, -10.25, 26.49], [-5.92, 2.19, 25.91], [-2.16, -0.47, 25.88], [-4.09, 0.89, 25.21], [-8.34, -11.78, 24.82], [-10.28, -10.41, 24.21], [-12.15, -9.1, 24.07], [-1.94, -0.64, 23.59], [-5.72, 2.02, 23.44], [-3.76, 0.64, 22.83], [-8.69, -11.57, 22.43], [-12.4, -8.94, 21.82], [-10.52, -10.27, 21.73], [-5.97, 2.22, 21.16], [-2.17, -0.45, 21.02], [-4.16, 0.96, 20.49], [-13.95, -7.8, 19.94], [-10.28, -10.36, 19.49], [-12.1, -9.05, 19.02], [-1.78, -0.6, 18.7], [-5.65, 2.02, 18.56], [-3.69, 0.6, 18.3], [-7.62, 1.15, 29.43], [-3.95, -1.45, 28.87], [-5.79, -0.15, 28.84], [-4.02, -3.63, 28.5], [-7.82, -0.95, 28.15], [-5.92, -2.3, 27.66], [-2.35, -2.58, 27.21], [-6.04, 0.03, 26.55], [-4.18, -1.29, 26.49], [-8.04, -0.8, 25.91], [-4.27, -3.46, 25.88], [-6.21, -2.1, 25.21], [-2.01, -2.82, 24.82], [-3.95, -1.45, 24.21], [-5.81, -0.14, 24.07], [-4.05, -3.62, 23.59], [-7.82, -0.95, 23.44], [-5.86, -2.35, 22.81], [-2.36, -2.59, 22.41], [-6.04, 0.02, 21.78], [-4.17, -1.31, 21.69], [-8.07, -0.78, 21.15], [-4.28, -3.47, 20.94], [-6.28, -2.08, 20.45], [-2.01, -2.81, 19.96], [-3.91, -1.45, 19.47], [-5.79, -0.12, 19.22], [-4.0, -3.69, 18.6], [-7.78, -1.0, 18.62], [-5.77, -2.28, 18.25]], "relaxed_positions_A": [[-11.27, -5.97, 6.73], [-9.86, -7.96, 6.57], [-11.27, -7.97, 8.67], [-9.86, -5.98, 8.62], [-11.27, -5.97, 10.62], [-9.86, -7.97, 10.61], [-11.27, -7.97, 12.61], [-9.86, -5.98, 12.6], [-11.27, -5.97, 14.59], [-9.86, -7.96, 14.64], [-11.36, -7.98, 16.51], [-9.95, -5.98, 16.75], [-8.45, -5.97, 6.73], [-7.04, -7.96, 6.57], [-8.45, -7.97, 8.67], [-7.04, -5.98, 8.62], [-8.45, -5.97, 10.62], [-7.04, -7.97, 10.61], [-8.46, -7.97, 12.62], [-7.04, -5.97, 12.61], [-8.47, -5.97, 14.57], [-7.03, -7.96, 14.59], [-8.4, -7.9, 16.59], [-6.96, -5.94, 16.43], [-8.45, -1.99, 6.73], [-7.04, -3.98, 6.57], [-8.45, -3.98, 8.67], [-7.04, -1.99, 8.62], [-8.45, -1.99, 10.62], [-7.04, -3.98, 10.61], [-8.45, -3.99, 12.6], [-7.05, -1.99, 12.61], [-8.49, -2.0, 14.58], [-7.04, -3.98, 14.59], [-8.49, -3.99, 16.55], [-7.14, -1.99, 16.49], [-5.63, -5.97, 6.73], [-9.86, -3.98, 6.57], [-11.27, -3.98, 8.67], [-9.86, -1.99, 8.62], [-5.63, -5.97, 10.62], [-9.86, -3.98, 10.61], [-11.27, -3.98, 12.6], [-9.86, -1.99, 12.59], [-5.59, -5.96, 14.56], [-9.87, -3.98, 14.6], [-5.6, -7.9, 16.57], [-9.83, -1.98, 16.9], [-5.63, -1.99, 6.73], [-4.22, -3.98, 6.57], [-5.63, -3.98, 8.67], [-4.22, -1.99, 8.62], [-5.63, -1.99, 10.62], [-4.23, -3.98, 10.61], [-5.63, -3.98, 12.61], [-4.22, -1.99, 12.61], [-5.63, -1.99, 14.6], [-4.23, -3.98, 14.61], [-5.6, -3.96, 16.6], [-4.16, -1.93, 16.63], [-5.63, 1.99, 6.73], [-4.22, 0.0, 6.57], [-5.63, -0.0, 8.67], [-4.22, 1.99, 8.62], [-5.63, 1.99, 10.62], [-4.23, -0.0, 10.61], [-5.63, -0.0, 12.62], [-4.22, 1.99, 12.61], [-5.65, 1.96, 14.58], [-4.24, -0.02, 14.62], [-5.69, -0.04, 16.75], [-4.27, 1.98, 16.52], [-2.82, -1.99, 6.73], [-7.04, 0.0, 6.57], [-8.45, -0.0, 8.67], [-7.04, 1.99, 8.62], [-2.82, -1.99, 10.62], [-7.04, -0.0, 10.61], [-2.82, -3.99, 12.61], [-1.41, -2.0, 12.6], [-2.8, -2.0, 14.59], [-7.05, -0.01, 14.62], [-2.88, -3.98, 16.57], [-7.05, 1.93, 16.61], [-11.27, -9.96, 6.73], [-1.41, 0.0, 6.57], [-2.82, -0.0, 8.67], [-9.86, -9.96, 8.62], [-11.27, -9.96, 10.62], [-1.41, -0.0, 10.61], [-2.82, -0.0, 12.61], [-9.86, -9.96, 12.61], [-2.81, 1.98, 14.59], [-1.37, -0.01, 14.59], [-2.73, -0.05, 16.47], [-9.92, -9.97, 16.72], [-8.45, -9.96, 6.73], [-12.67, -7.96, 6.57], [-5.63, 3.98, 8.67], [-12.67, -5.98, 8.62], [-8.45, -9.96, 10.62], [-12.67, -7.97, 10.61], [-14.08, -7.97, 12.61], [-7.05, -9.96, 12.62], [-8.47, -9.95, 14.64], [-12.7, -7.97, 14.59], [-14.08, -7.98, 16.68], [-7.04, -9.91, 16.57], [-9.72, -1.84, 29.51], [-6.05, -4.43, 28.95], [-7.89, -3.13, 28.92], [-6.13, -6.62, 28.59], [-9.92, -3.93, 28.23], [-8.02, -5.28, 27.74], [-4.45, -5.57, 27.29], [-8.15, -2.95, 26.63], [-6.28, -4.27, 26.57], [-10.14, -3.78, 25.99], [-6.37, -6.44, 25.96], [-8.31, -5.08, 25.29], [-4.11, -5.81, 24.91], [-6.05, -4.43, 24.29], [-7.91, -3.12, 24.15], [-6.15, -6.61, 23.67], [-9.93, -3.93, 23.51], [-7.94, -5.29, 22.9], [-4.46, -5.53, 22.45], [-8.13, -2.94, 21.93], [-6.28, -4.24, 21.65], [-10.14, -3.75, 21.23], [-6.36, -6.42, 21.11], [-8.31, -4.95, 20.51], [-9.73, -1.88, 19.97], [-6.03, -4.52, 19.35], [-7.85, -3.29, 18.81], [-6.21, -6.8, 18.78], [-9.95, -4.02, 18.64], [-8.13, -5.65, 18.29], [-11.83, -4.82, 29.51], [-8.16, -7.42, 28.95], [-10.0, -6.12, 28.92], [-8.24, -9.6, 28.59], [-12.04, -6.92, 28.23], [-10.14, -8.27, 27.74], [-6.56, -8.55, 27.29], [-10.26, -5.94, 26.63], [-8.39, -7.26, 26.57], [-12.25, -6.77, 25.99], [-8.49, -9.43, 25.96], [-10.42, -8.07, 25.29], [-6.22, -8.79, 24.91], [-8.16, -7.42, 24.29], [-10.02, -6.11, 24.15], [-8.26, -9.59, 23.67], [-12.04, -6.92, 23.52], [-10.1, -8.31, 22.93], [-6.54, -8.56, 22.52], [-10.22, -5.95, 21.87], [-8.35, -7.28, 21.92], [-12.26, -6.77, 21.25], [-8.49, -9.47, 21.21], [-10.49, -8.09, 20.57], [-6.25, -8.77, 20.14], [-8.2, -7.46, 19.77], [-10.07, -6.1, 19.49], [-8.19, -9.56, 18.91], [-12.01, -6.86, 18.64], [-9.95, -8.2, 18.32], [-13.94, -7.81, 29.51], [-10.28, -10.41, 28.95], [-12.11, -9.1, 28.92], [-1.9, -0.64, 28.59], [-5.7, 2.04, 28.23], [-3.8, 0.7, 27.74], [-8.68, -11.54, 27.29], [-12.37, -8.93, 26.63], [-10.51, -10.24, 26.57], [-5.92, 2.19, 25.99], [-2.15, -0.47, 25.96], [-4.08, 0.9, 25.29], [-8.33, -11.78, 24.91], [-10.27, -10.41, 24.29], [-12.14, -9.1, 24.15], [-1.93, -0.63, 23.67], [-5.71, 2.03, 23.51], [-3.75, 0.64, 22.91], [-8.69, -11.57, 22.49], [-12.38, -8.94, 21.91], [-10.52, -10.26, 21.79], [-5.95, 2.21, 21.22], [-2.15, -0.46, 21.08], [-4.14, 0.97, 20.53], [-13.94, -7.8, 20.02], [-10.25, -10.36, 19.55], [-12.06, -9.05, 19.03], [-1.76, -0.59, 18.75], [-5.63, 2.04, 18.59], [-3.64, 0.62, 18.32], [-7.61, 1.15, 29.51], [-3.94, -1.44, 28.95], [-5.78, -0.14, 28.92], [-4.02, -3.63, 28.59], [-7.81, -0.94, 28.23], [-5.91, -2.29, 27.74], [-2.34, -2.58, 27.29], [-6.03, 0.04, 26.63], [-4.17, -1.28, 26.57], [-8.03, -0.79, 25.99], [-4.26, -3.46, 25.96], [-6.2, -2.09, 25.29], [-2.0, -2.82, 24.91], [-3.94, -1.44, 24.29], [-5.8, -0.13, 24.15], [-4.04, -3.62, 23.67], [-7.82, -0.93, 23.51], [-5.84, -2.34, 22.89], [-2.36, -2.58, 22.46], [-6.03, 0.02, 21.86], [-4.17, -1.3, 21.72], [-8.07, -0.79, 21.21], [-4.27, -3.47, 20.97], [-6.28, -2.07, 20.5], [-1.99, -2.81, 20.01], [-3.88, -1.44, 19.51], [-5.77, -0.11, 19.22], [-4.0, -3.68, 18.63], [-7.8, -1.0, 18.68], [-5.77, -2.27, 18.28]], "largest_force_eV_per_A": 0.04}, "notes_on_the_results": {"warnings": ["Co₂Si relaxed to a volume 6% under that of the measured structure from which it started."]}, "run_times": ["structure search with the learned potential PET-MAD and D3 (228 atoms): 401 s on 16 vCPUs (AMD EPYC).", "r²SCAN+rVV10 relaxation of a slab in our DFT code, 7 runs (108 to 228 atoms): 49 to 2,131 s each on 16 vCPUs (AMD EPYC, Intel Xeon).", "r²SCAN+rVV10 single point of a slab in our DFT code, 7 runs (108 to 228 atoms): 45 to 1,149 s each on 16 vCPUs (AMD EPYC, Intel Xeon)."]}